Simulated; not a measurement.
{"kind": "a ferroelectric domain wall's energy and its barrier to moving", "material": "AlN", "phase": "wurtzite (P6₃mc), whose non-polar parent has flat hexagonal layers. That phase is assumed, and needn't be the stable one, nor switch in practice", "condition": "a bulk crystal strained across its polar axis, by +1% in both directions, with c relaxed, as in a film", "wall": "180° wall on (31-40), an IDB* with a kink every 3½ cells, whose step moves those kinks", "method": "Plane-wave PAW DFT at 0 K, with no applied field and no zero-point energy, in our DFT code, whose builds are named with the runs below. The main method is r²SCAN+rVV10, on whose forces the structures were relaxed. The periodic cell has 140 sites and two walls, and is 26 Å long. Its first two vectors are the single domain's, and its third was free, under that domain's own stress, so that the energies are enthalpies. The two domains were joined at a plane and relaxed, from 3 starts. The learned potential PET-MAD then relaxed 15 shaken or shifted copies of one wall, and found no other low form that passed our tests. The step is a climbing elastic band of 7 images, on which one wall moves by 0.75 Å to its next like place, everywhere at once. PET-MAD relaxed 4 starting paths, and DFT 1 of them, with steps that the potential proposed. All that was done again in r²SCAN and PBEsol, each from its own relaxed crystal. The values in LDA and HSE06 are single points on the main method's structures, stretched to each one's own lattice, which tend to agree better than separate relaxations would. Our DFT code's energies are on a 4×2×1 k-mesh through Γ, where the relaxations had it shifted, at a cutoff of 540 eV (510 in HSE06). Its search for lower electronic states was on for each of those points, which were closed shells, without spin. A real wall moves far more easily, by small nuclei and with the help of heat.", "numerical_checks": "In a few early wurtzites and PbTiO₃, VASP's wall energies and barriers on the same structures lay within 3% of these. In 19 walls a search three times as wide changed no energy by over 0.1%, and lowered no barrier by over 3.4 mJ/m² (7%). In short cells of 17 wurtzites and PbTiO₃ the RPA's wall energies lay 3 to 14% over r²SCAN's, and its barriers within 9%. In AgI, CuI and CuBr its energies were 25 to 290% higher, and its barriers up to 41%. In nine fluorites its energies lay within 3%, but for the Pbca wall's, which were about 10 mJ/m² (35 to 71%) lower, and its barriers were up to 54% higher. In longer cells GaN's values moved by under 1%, and the energy and barrier of PbTiO₃'s 90° wall by 1.5 and 11%.", "series": ["The 180° wall on (31-40), an IDB* with a kink every 3½ cells, whose step moves those kinks, in bulk AlN that is strained across its polar axis, changing the biaxial strain"], "lab_check": "No measured barrier or binding energy was found, nor any directly measured wall energy, so those are unchecked. The main method met five of six marks on walls' structure and gap, which were set beforehand. At GaN's (10-10) wall one domain's Ga layers lie 7.5 pm along c from the other's N layers, against a measured 8 ± 1 (7% less), and the wall expands by 4.7 pm, against 0 ± 4, which is the miss (1.7% of the planes' spacing; Labat et al., doi:10.1021/acsnano.5b03857). That plane is lower than (11-20), as is seen. The gap there is unchanged within 0.4%, where luminescence suggests a fall of 0.55% (arXiv:1607.04036). That met its mark only barely, so small changes of a gap shouldn't be trusted. In GaN with 31% Sc, the steps between facing columns are 2% larger for the metals, and 15% smaller for N, than those imaged in a film that its authors modelled at that share (arXiv:2312.08645).", "wall_energy_mJ_per_m2": {"r²SCAN+rVV10": 271.6, "r²SCAN": 259.1, "PBEsol": 266.3, "LDA": 280.6, "HSE06": 263.2}, "barrier_to_one_step_mJ_per_m2": {"r²SCAN+rVV10": 132.8, "r²SCAN": 133.9, "PBEsol": 120.2, "LDA": 126.6, "HSE06": 131.0}, "agreement": "The methods agree on the sign of the wall's energy, and span 8% of the largest value. The methods agree on the sign of the barrier, and span 10% of the largest value.", "frame": "The wall lies in the xy plane, with the domain A above it and B below, and a step moves it upwards, so that B grows. From the non-polar parent, A's cations are shifted against its anions towards +x, and B's towards −x, and at a 90° wall both towards +z as well. A row is a line of atoms along x.", "in_r²SCAN+rVV10": {"single_domain": {"lattice_Å": {"a": 3.135, "c": 4.944}, "tensile_stress_GPa": {"a": 4.7, "c": 0.0}, "change_of_polarisation_as_the_wall_passes_by_Berry_phases_µC_per_cm2": 260.3}, "expansion_across_the_wall_pm": 4, "offset_of_A's_cation_lattice_from_B's_along_x_and_y_pm": [68, 0], "rows_across_the_wall": {"columns": "element, height above the wall (Å), shift along x (Å) from the middle of its three anions in the basal plane and the two along c", "rows": ["Al -6.1 -0.572", "Al -5.9 -0.571", "Al -5.4 -0.571", "Al -5.1 -0.571", "Al -4.6 -0.573", "Al -4.4 -0.570", "Al -3.9 -0.575", "Al -3.6 -0.572", "Al -3.1 -0.574", "Al -2.9 -0.573", "Al -2.4 -0.575", "Al -2.1 -0.572", "Al -1.6 -0.464", "Al -1.4 -0.574", "Al -0.9 -0.465", "Al -0.6 -0.464", "Al -0.1 -0.465", "Al 0.1 0.465", "Al 0.6 0.464", "Al 0.9 0.465", "Al 1.4 0.574", "Al 1.6 0.464", "Al 2.1 0.572", "Al 2.4 0.575", "Al 2.9 0.573", "Al 3.1 0.574", "Al 3.6 0.572", "Al 3.9 0.575", "Al 4.4 0.570", "Al 4.6 0.573", "Al 5.1 0.570", "Al 5.4 0.571", "Al 5.9 0.572", "Al 6.1 0.571", "Al 6.7 0.571"]}, "bonds_and_charges": {"about": "An ion's neighbours are the counter-ions within 1.27 times the mean of its three shortest bonds.", "in_a_domain": {"Al": {"ions_by_number_of_neighbours": {"4": 2}, "shortest_mean_longest_bond_Å": [1.898, 1.899, 1.901], "least_and_most_Bader_charge": [2.5, 2.5]}, "N": {"least_and_most_Bader_charge": [-2.5, -2.5]}}, "within_2.9_Å_of_the_wall": {"Al": {"ions_by_number_of_neighbours": {"4": 16}, "shortest_mean_longest_bond_Å": [1.867, 1.893, 1.925], "least_and_most_Bader_charge": [2.5, 2.5]}, "N": {"least_and_most_Bader_charge": [-2.51, -2.5]}}, "the_same_at_the_top_of_the_step": {"Al": {"ions_by_number_of_neighbours": {"4": 16}, "shortest_mean_longest_bond_Å": [1.853, 1.899, 2.355], "least_and_most_Bader_charge": [2.49, 2.51]}, "N": {"least_and_most_Bader_charge": [-2.51, -2.48]}}}, "step": {"wall's_area_in_the_cell_Å2": 55.9, "images'_energies_meV": [0, 184, 413, 463, 367, 463, 410, 183, 0], "share_of_the_step's_dipole_by_formal_charges": [0.0, 0.12, 0.24, 0.32, 0.5, 0.68, 0.76, 0.88, 1.0], "furthest_move": "Al, by 0.65 Å", "order": "The cell's 2 moving rows go one after another.", "field_that_would_tilt_every_image_below_the_start_to_first_order_MV_per_cm": 25.0}}, "in_r²SCAN": {"lattice_Å": {"a": 3.138, "c": 4.951}, "tensile_stress_GPa": {"a": 4.7, "c": 0.0}, "change_of_polarisation_as_the_wall_passes_by_Berry_phases_µC_per_cm2": 260.1}, "in_PBEsol": {"lattice_Å": {"a": 3.144, "c": 4.952}, "tensile_stress_GPa": {"a": 4.3, "c": 0.0}, "change_of_polarisation_as_the_wall_passes_by_Berry_phases_µC_per_cm2": 257.5}, "band_edges": {"about": "On the k-mesh, with the potentials lined up in the middles of the domains.", "r²SCAN+rVV10": {"gap_of_a_single_domain_eV": 4.679, "gap_of_the_cell_with_walls_eV": 4.564, "shifts_of_its_valence_and_conduction_edges_eV": [0.09, -0.03]}, "HSE06": {"gap_of_a_single_domain_eV": 5.413, "gap_of_the_cell_with_walls_eV": 5.3, "shifts_of_its_valence_and_conduction_edges_eV": [0.09, -0.03]}}, "structure_in_r²SCAN+rVV10": {"about": "The atoms within 5.5 Å of the plane where the domains were joined, in Å.", "cell": [[4.944, 0.0, 0.0], [0.0, 11.302, 0.0], [0.0, 6.52, 26.423]], "atoms": ["Al 2.132 5.123 -5.415", "N 0.231 5.123 -5.415", "Al -0.339 0.341 -5.160", "N 2.703 0.342 -5.161", "Al 2.131 2.082 -4.664", "N 0.231 2.082 -4.661", "Al -0.339 8.600 -4.407", "N 2.703 8.599 -4.409", "Al 2.129 -0.965 -3.913", "N 0.231 -0.964 -3.907", "Al -0.341 5.558 -3.658", "N 2.703 5.555 -3.658", "Al 2.130 7.293 -3.158", "N 0.231 7.295 -3.152", "Al -0.342 2.513 -2.900", "N 2.707 2.518 -2.907", "Al 2.129 4.251 -2.399", "N 0.234 4.250 -2.404", "Al -0.343 -0.528 -2.143", "N 2.710 -0.531 -2.154", "Al 2.145 1.203 -1.681", "N 0.221 1.204 -1.673", "Al -0.344 7.737 -1.390", "N 2.709 7.731 -1.399", "Al 2.146 9.462 -0.923", "N 0.222 9.466 -0.916", "Al -0.328 4.718 -0.664", "N 2.695 4.705 -0.663", "Al 2.144 6.419 -0.166", "N 0.224 6.430 -0.159", "Al 0.324 1.654 0.167", "N 2.244 1.643 0.160", "Al 2.796 3.355 0.664", "N -0.227 3.368 0.662", "Al 0.322 9.913 0.923", "N 2.246 9.910 0.917", "Al 2.812 0.336 1.390", "N -0.241 0.342 1.399", "Al 0.323 6.871 1.681", "N 2.247 6.869 1.673", "Al 2.811 8.601 2.144", "N -0.242 8.604 2.155", "Al 0.339 3.822 2.399", "N 2.234 3.823 2.404", "Al 2.810 5.560 2.900", "N -0.239 5.555 2.906", "Al 0.338 0.780 3.158", "N 2.237 0.778 3.153", "Al 2.809 2.515 3.658", "N -0.235 2.517 3.657", "Al 0.339 9.038 3.913", "N 2.237 9.037 3.908", "Al 2.807 10.775 4.408", "N -0.235 10.776 4.410", "Al 0.337 5.991 4.664", "N 2.237 5.991 4.661", "Al 2.807 7.732 5.161", "N -0.236 7.731 5.162", "Al 0.336 2.950 5.414", "N 2.237 2.950 5.414"]}, "run_times": ["r²SCAN+rVV10 relaxation of the unit cell in our DFT code, with starts or steps proposed by the learned potential PET-MAD, and its Berry phases, 2 runs (4 atoms): 26 to 30 s each on 8 vCPUs (AMD EPYC).", "r²SCAN+rVV10 relaxations and elastic bands of a clean wall in our DFT code, with starts or steps proposed by the learned potential PET-MAD (140 atoms): 956 s on 8 vCPUs (AMD EPYC).", "r²SCAN+rVV10 single points in our DFT code, with a search for lower electronic states (140 atoms): 121 s on 8 vCPUs (AMD EPYC).", "LDA relaxation of the unit cell in our DFT code, with starts or steps proposed by the learned potential PET-MAD, and its Berry phases, 2 runs (4 atoms): 17 s each on 8 vCPUs (AMD EPYC).", "LDA single points in our DFT code, with a search for lower electronic states (140 atoms): 57 s on 8 vCPUs (AMD EPYC).", "HSE06 relaxation of the unit cell in our DFT code, with starts or steps proposed by the learned potential PET-MAD, 2 runs (4 atoms): 19 to 21 s each on 8 vCPUs (AMD EPYC).", "HSE06 single points in our DFT code, with a search for lower electronic states (140 atoms): 37 s on one H200.", "r²SCAN relaxation of the unit cell in our DFT code, with starts or steps proposed by the learned potential PET-MAD, and its Berry phases, 2 runs (4 atoms): 22 to 35 s each on 8 vCPUs (AMD EPYC).", "r²SCAN relaxations and elastic bands of a clean wall in our DFT code, with starts or steps proposed by the learned potential PET-MAD (140 atoms): 901 s on 8 vCPUs (AMD EPYC).", "r²SCAN single points in our DFT code, with a search for lower electronic states (140 atoms): 96 s on 8 vCPUs (AMD EPYC).", "PBEsol relaxation of the unit cell in our DFT code, with starts or steps proposed by the learned potential PET-MAD, and its Berry phases, 2 runs (4 atoms): 20 to 24 s each on 8 vCPUs (AMD EPYC).", "PBEsol relaxations and elastic bands of a clean wall in our DFT code, with starts or steps proposed by the learned potential PET-MAD (140 atoms): 715 s on 8 vCPUs (AMD EPYC).", "PBEsol single points in our DFT code, with a search for lower electronic states (140 atoms): 66 s on 8 vCPUs (AMD EPYC)."]}